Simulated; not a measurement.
{"property": "formation energy and charge levels of a defect in a 2D semiconductor or insulator", "host": "monolayer ZrSe₂ (1T)", "formula": "ZrSe2", "defect": "Nb on a site of Zr", "symbol": "Nb_Zr", "series": ["Atoms on a site of Zr, in monolayer ZrSe₂, with what is put in changing", "Monolayers with Nb on the site of a cation, with the host changing"], "method": "Plane-wave PAW DFT in our DFT code, on a free-standing monolayer that repeats only in its plane, with no symmetry and no vibrations. r²SCAN+rVV10 made 53 rough relaxations in a cell of 36 sites at one k-point, from different sites, remade bonds, random moves and net spins, and from the lowest neutral shapes among 120 relaxations in the learned potential PET-MAD and in another. r²SCAN+rVV10 relaxed the lowest few at each charge in the main cell of 108 sites at Γ, and HSE06, which has no dispersion here, relaxed the lowest few of those, and each charge's shape at the next. r²SCAN+rVV10 also tried HSE06's lowest. rev-vdW-DF2 relaxed only r²SCAN+rVV10's lowest, or failing that HSE06's. Each of these three functionals has its own lattice, which is held. Forces were brought under 0.025 eV/Å. The charges from −2 to +2 were tried. The screened hybrid is a single point on HSE06's structure. It is r²SCAN with a share of exact exchange that follows the sheet's calculated screening, from 7% at short range to 100% at long range. Spin–orbit coupling is only in the values that name it, which are single points with any moment along the normal. Each listed charge's lowest state in the main cell was tested by our DFT code's search for lower electronic states. A charged cell is corrected to a lone defect by our own form of the dielectric-slab correction (after Komsa and others, Phys. Rev. X 4, 031044), with r²SCAN+rVV10's static polarisabilities and the far atoms' potentials.", "lab_check_and_known_error": "This kind missed its lab check for levels, sites and ionisation energies, and passed it for the type of doping. The levels were measured by tunnelling in Mo and W dichalcogenides on substrates, while these sheets are free, and are themselves uncertain by 0.1 to 0.35 eV. With spin–orbit shifts added, HSE06's one-electron levels missed 21 measured depths by 0.30 eV on average (14% of the gap, against a mark of 10%), mostly by being shallower, and ordered 87% of clearly different pairs rightly. Its charge transition levels missed 12 by 0.29 eV (15%), the screened hybrid's by 0.27 (14%), and both ordered only 55% rightly. HSE06 had the measured type of doping in 24 of 26 cases, and the site, shape or spin in 10 of 14, some of them measured on thicker crystals, and two hosts' ionisation energies missed by 3% on average. Before doubtful measurements were set aside those were 25 of 29, 10 of 15 and, for three hosts, 6%. No formation energy was checked against a measurement. In r²SCAN+rVV10, and mostly in Mo and W dichalcogenides, a cell about twice as large moved formation energies and levels by 0.02 eV on average (under 1% of the mean energy or gap), though a shallow carrier's can move by 0.2. In that functional VASP repeated 49 formation energies to 0.02 eV on average (0.7% of their mean size), and 99 levels to under 0.01 eV (0.3% of the gap). In 59 cases from across this kind, a search with three times the starts found an HSE06 state that was over 0.1 eV lower (4% of a typical gap) at 10 of 195 charges, by up to 0.85 eV, though at none in a Mo or W dichalcogenide.", "definitions": "A defect counts as named while its guests stay near their sites and no other atom leaves its own by most of a bond. Other defects of the same atoms, such as swaps, weren't searched in full. Charge transition levels are thermodynamic, between the lowest shapes and spins found at each charge, and include the weakly screened energy of charging a sheet in vacuum. Of the band gaps, only the screened hybrid's and G₀W₀'s have that energy too, so a level just beyond another method's edge (a negative depth) can be inside a free sheet's gap. The screened hybrid's depths can be a few tenths of an eV too large, as its gap is mostly wider than G₀W₀'s and lacks spin–orbit coupling. A substrate or a dielectric would narrow the gap, and make donors and acceptors shallower. A carrier spreads over the cell if its mean weight on the outer half of the atoms is over 60% of that on all. A charge that is only such a carrier isn't counted, and a method that doesn't hold a charge has no value for its levels. A defect that is positive at mid-gap acts as a donor, and one that is negative as an acceptor, while a neutral one may still be a deep trap. There two charges are given where a level lies within 0.1 eV, and a neutral defect's spread carrier counts as given up. The screening length is 2π times the in-plane polarisability. One-electron levels are Kohn–Sham eigenvalues above that method's valence band, aligned by the far atoms with no charge correction. They're among the ten bands on either side of the last filled one, less those that spread over the cell. Without spin or spin–orbit coupling each holds two electrons. HSE06's solid reservoirs have r²SCAN+rVV10's cells, which are scaled to its own minimum unless they hold layers, chains or molecules. In a limit that is rich in one of the host's elements, the monolayer sets the other's, and no further compound is considered. A method in which the monolayer is unstable against its elements has no such limits. Heights count from the bent sheet, and nearest atoms are in Å from the defect's middle, with z along the normal. Moments are Hirshfeld's. A small v is a vacancy.", "notes": ["Nb_Zr(+1) has its Nb 0.02 Å from the site in r²SCAN+rVV10, from which rev-vdW-DF2 starts, against HSE06's 0.17.", "At the charge +2, r²SCAN+rVV10 didn't hold a further hole at the defect."], "host_values": {"lattice_constants_Å": {"HSE06": [3.792], "r²SCAN+rVV10": [3.793], "rev-vdW-DF2": [3.777]}, "bonds_in_HSE06_Å": {"Zr–Se": [2.69]}, "band_gap_eV": {"HSE06": 1.21, "screened hybrid": 1.82, "r²SCAN+rVV10": 0.84, "rev-vdW-DF2": 0.46, "r²SCAN+rVV10 with spin–orbit coupling": 0.69, "G₀W₀ from r²SCAN, on HSE06's structure": 1.74}, "valence_band_from_the_vacuum_eV": {"HSE06": -6.18, "screened hybrid": -6.5, "r²SCAN+rVV10": -5.99, "rev-vdW-DF2": -5.76, "r²SCAN+rVV10 with spin–orbit coupling": -5.83}, "static_screening_length_in_r²SCAN+rVV10_Å": 169.1, "carriers_trapped_by_the_perfect_sheet": {"about": "In the same cells and methods, the sheet with no defect was searched for a pair of holes or of electrons that traps itself, from joined atoms and broken bonds, and in HSE06 for a single carrier, from a few distortions. A positive depth means that they are lower trapped than in the band, and a negative one that the state is metastable. No barrier to trapping was calculated, and none of this was checked against a measurement.", "states": [{"carriers": "two holes", "structure_in_HSE06": "Of the host's atoms, these have drawn together: Se–Se from 3.79 to 2.39 Å. Of the host's atoms, these have drawn apart: Se–Zr from 2.69 to 3.69 Å (×2). The sheet bends by 0.3 Å across the cell.", "transition": "(+2/0)", "above_the_valence_band_eV": {"HSE06": -0.48, "screened hybrid": -0.25, "r²SCAN+rVV10": -0.73}}]}, "formation_energy_eV_per_formula_unit": {"HSE06": -4.71, "r²SCAN+rVV10": -4.49, "rev-vdW-DF2": -3.9}}, "formation_energy_when_neutral_eV": {"from bcc Nb and hcp Zr": {"HSE06": 2.26, "r²SCAN+rVV10": 2.32, "rev-vdW-DF2": 2.1}, "on the two limits": "They are lower bounds, since a guest's own compounds with the host's elements may form first, which can raise them by several eV.", "Zr-rich, with Nb from bcc Nb": {"HSE06": 2.26, "r²SCAN+rVV10": 2.32, "rev-vdW-DF2": 2.1}, "Se-rich, with Nb from bcc Nb": {"HSE06": -2.44, "r²SCAN+rVV10": -2.16, "rev-vdW-DF2": -1.8}}, "charge_with_the_Fermi_level_at_mid_gap": {"HSE06": "0", "screened hybrid": "+1 or 0", "r²SCAN+rVV10": "+1 or 0", "rev-vdW-DF2": "+1 or 0"}, "charges_stable_within_the_gap": {"HSE06": [1, 0, -1], "screened hybrid": [1, 0, -1, -2]}, "charge_transition_levels": [{"transition": "(+1/0)", "from_the_vacuum_eV": {"HSE06": -5.68, "screened hybrid": -5.68, "r²SCAN+rVV10": -5.62, "rev-vdW-DF2": -5.55, "r²SCAN+rVV10 with spin–orbit coupling": -5.62}, "above_the_valence_band_eV": {"HSE06": 0.5, "screened hybrid": 0.82, "r²SCAN+rVV10": 0.37, "rev-vdW-DF2": 0.21, "r²SCAN+rVV10 with spin–orbit coupling": 0.21}, "below_the_conduction_band_eV": {"HSE06": 0.71, "screened hybrid": 1.0, "r²SCAN+rVV10": 0.47, "rev-vdW-DF2": 0.25, "r²SCAN+rVV10 with spin–orbit coupling": 0.47}}, {"transition": "(0/-1)", "caution": "Some of these results are doubtful; see the notes after them.", "from_the_vacuum_eV": {"HSE06": -5.21, "screened hybrid": -5.25, "r²SCAN+rVV10": -5.23, "rev-vdW-DF2": -5.28, "r²SCAN+rVV10 with spin–orbit coupling": -5.22}, "above_the_valence_band_eV": {"HSE06": 0.96, "screened hybrid": 1.25, "r²SCAN+rVV10": 0.76, "rev-vdW-DF2": 0.48, "r²SCAN+rVV10 with spin–orbit coupling": 0.61}, "below_the_conduction_band_eV": {"HSE06": 0.24, "screened hybrid": 0.57, "r²SCAN+rVV10": 0.08, "rev-vdW-DF2": -0.03, "r²SCAN+rVV10 with spin–orbit coupling": 0.08}, "notes_on_the_results": {"caution": ["The defect overlaps its images, so this value depends on the cell's size. In r²SCAN+rVV10 it moves by +0.15 eV from Γ to the zone's boundary."]}}, {"transition": "(-1/-2)", "from_the_vacuum_eV": {"HSE06": -4.78, "screened hybrid": -4.83, "r²SCAN+rVV10": -4.89, "rev-vdW-DF2": -5.0, "r²SCAN+rVV10 with spin–orbit coupling": -4.88}, "above_the_valence_band_eV": {"HSE06": 1.4, "screened hybrid": 1.67, "r²SCAN+rVV10": 1.1, "rev-vdW-DF2": 0.76, "r²SCAN+rVV10 with spin–orbit coupling": 0.95}, "below_the_conduction_band_eV": {"HSE06": -0.2, "screened hybrid": 0.15, "r²SCAN+rVV10": -0.26, "rev-vdW-DF2": -0.3, "r²SCAN+rVV10 with spin–orbit coupling": -0.26}}], "agreement_of_the_methods": "HSE06, r²SCAN+rVV10 and rev-vdW-DF2 agree on the sign of the formation energy from the elements, and span 0.22 eV, or 9% of the largest. HSE06, screened hybrid, r²SCAN+rVV10 and rev-vdW-DF2 agree on its charge at mid-gap, though a level lies close to there. From the vacuum, the 4 functionals' (+1/0) levels span 0.13 eV, or 11% of HSE06's gap. From the vacuum, the 4 functionals' (0/-1) levels span 0.07 eV, or 6% of HSE06's gap. From the vacuum, the 4 functionals' (-1/-2) levels span 0.22 eV, or 18% of HSE06's gap.", "states": [{"charge": 1, "method": "HSE06", "net_spin_μB": 0, "structure": "One Nb lies 0.17 Å sideways from a site of Zr, with 6 Se at 2.50 (×2), 2.58, 2.60, 2.71 and 2.73 Å and 6 Zr at 3.70, 3.76 (×2), 3.87 (×2) and 3.92 Å.", "Bader_charges_e": ["Nb +1.88"], "one_electron_levels_in_the_gap_eV": {"HSE06": ["1.07: empty, 41% on Zr, 35% on Se, 24% on Nb", "1.12 (×2): empty, 44% on Zr, 36% on Se, 20% on Nb"], "r²SCAN+rVV10 with spin–orbit coupling": ["0.48 (×2): empty", "0.53 (×2): empty", "0.57 (×2): empty"]}, "charge_correction_eV": 0.41, "nearest_atoms": ["Nb 0.00 0.00 -0.02", "Se -0.09 -1.95 -1.55", "Se 1.73 -0.90 1.55", "Se 1.72 1.20 -1.53", "Se -1.89 -0.89 1.53", "Se -1.90 1.20 -1.52", "Se -0.08 2.24 1.54", "Zr 1.86 -3.20 0.00", "Zr -1.95 3.39 0.02", "Zr 3.76 0.17 -0.05", "Zr -2.03 -3.17 0.06", "Zr -3.86 0.16 -0.03", "Zr 1.78 3.43 0.06"]}, {"charge": 0, "method": "HSE06", "net_spin_μB": 1, "structure": "One Nb lies on a site of Zr, with 6 Se at 2.59 (×2) and 2.65 (×4) Å and 6 Zr at 3.71 (×2) and 3.79 (×4) Å.", "largest_moments_μB": ["Nb 0.70"], "Bader_charges_e": ["Nb +1.74"], "one_electron_levels_in_the_gap_eV": {"HSE06": ["0.14: up, filled, 46% on Nb, 38% on Se, 16% on Zr", "1.13 (×2): up, empty, 49% on Zr, 36% on Se, 16% on Nb"], "r²SCAN+rVV10 with spin–orbit coupling": ["0.22: filled", "0.59 (×2): empty"]}, "nearest_atoms": ["Nb 0.00 0.00 0.00", "Se 1.83 -1.05 1.50", "Se -1.84 1.06 -1.51", "Se -0.01 2.13 1.58", "Se -1.85 -1.06 1.58", "Se 0.00 -2.13 -1.59", "Se 1.84 1.06 -1.59", "Zr -1.86 -3.20 0.00", "Zr 1.85 3.21 -0.01", "Zr -1.89 3.28 0.05", "Zr 3.78 0.01 -0.06", "Zr 1.88 -3.28 -0.06", "Zr -3.79 0.00 0.05"]}, {"charge": -1, "method": "HSE06", "net_spin_μB": 2, "structure": "One Nb lies on a site of Zr, with 6 Se at 2.66 (×4) and 2.71 (×2) Å and 6 Zr at 3.67 (×3), 3.68 and 3.77 (×2) Å.", "largest_moments_μB": ["Nb 1.23", "Zr 0.08", "Zr 0.08", "Zr 0.08", "Zr 0.08", "Se 0.06", "Se 0.06"], "Bader_charges_e": ["Nb +1.57"], "one_electron_levels_in_the_gap_eV": {"HSE06": ["0.36: up, filled, 45% on Nb, 35% on Se, 20% on Zr", "0.40: up, filled, 43% on Nb, 36% on Se, 21% on Zr"], "r²SCAN+rVV10 with spin–orbit coupling": ["0.29: filled", "0.33: filled", "0.61: empty"]}, "charge_correction_eV": 0.41, "nearest_atoms": ["Nb 0.00 0.00 0.00", "Se 1.87 -1.05 1.56", "Se -1.88 1.06 -1.56", "Se 1.86 1.06 -1.57", "Se -1.87 -1.05 1.58", "Se 0.00 2.16 1.63", "Se -0.01 -2.16 -1.63", "Zr 1.84 -3.17 -0.04", "Zr 1.83 3.18 0.03", "Zr -1.85 -3.17 -0.03", "Zr -1.85 3.18 0.04", "Zr 3.77 0.00 -0.01", "Zr -3.78 0.01 0.01"]}, {"charge": -2, "method": "HSE06", "net_spin_μB": 3, "structure": "One Nb lies on a site of Zr, with 6 Se at 2.70 Å and 6 Zr at 3.65 Å.", "largest_moments_μB": ["Nb 1.54", "Zr 0.12", "Zr 0.12", "Zr 0.12", "Zr 0.12", "Zr 0.12", "Zr 0.12"], "Bader_charges_e": ["Nb +1.44"], "one_electron_levels_in_the_gap_eV": {"HSE06": ["0.59 (×3): up, filled, 39% on Nb, 33% on Se, 27% on Zr"], "r²SCAN+rVV10 with spin–orbit coupling": ["0.41 (×3): filled"]}, "charge_correction_eV": 1.65, "nearest_atoms": ["Nb 0.00 0.00 0.00", "Se -1.87 1.09 -1.62", "Se 1.87 1.09 -1.61", "Se 1.87 -1.07 1.63", "Se 0.00 -2.16 -1.62", "Se -1.87 -1.07 1.62", "Se 0.00 2.17 1.62", "Zr 1.83 -3.16 0.01", "Zr -1.83 -3.16 0.00", "Zr 3.65 0.01 0.01", "Zr 1.83 3.17 0.00", "Zr -1.83 3.17 0.00", "Zr -3.66 0.01 0.00"]}], "run_times": ["r²SCAN+rVV10 single point in our DFT code (36 atoms): 15 s on 4 vCPUs (AMD EPYC).", "r²SCAN+rVV10 rough relaxations of the search, up to eight in turn, in our DFT code, 13 runs (36 atoms): 56 to 1,592 s each on 4 vCPUs (AMD EPYC, Intel Xeon).", "relaxations with a learned potential, and not DFT (36 atoms): 5 s on one shared H100.", "relaxations with the learned potential PET-MAD, and not DFT (36 atoms): 67 s on 16 vCPUs (AMD EPYC).", "r²SCAN+rVV10 single point in our DFT code, 6 runs (108 atoms): 42 to 158 s each on 16 vCPUs (AMD EPYC).", "r²SCAN+rVV10 relaxation in our DFT code, 9 runs (108 atoms): 85 to 689 s each on 16 vCPUs (AMD EPYC).", "HSE06 single point in our DFT code (108 atoms): 16 s on one H200.", "HSE06 relaxation in our DFT code, 3 runs (108 atoms): 15 to 29 s each on one H200.", "HSE06 relaxation in our DFT code (108 atoms): 32 s on one H100.", "HSE06 search for a lower electronic state in our DFT code, 4 runs (108 atoms): 38 to 66 s each on one H200.", "r²SCAN+rVV10 search for a lower electronic state in our DFT code, 5 runs (108 atoms): 256 to 2,144 s each on 16 vCPUs (AMD EPYC, Intel Xeon 6975P-C).", "screened hybrid single point in our DFT code (108 atoms): 32 s on one H200.", "screened hybrid single point with a search for a lower electronic state in our DFT code, 4 runs (108 atoms): 54 to 147 s each on one H200.", "rev-vdW-DF2 single point in our DFT code (108 atoms): 57 s on 16 vCPUs (AMD EPYC).", "rev-vdW-DF2 relaxation with a search for a lower electronic state in our DFT code, 4 runs (108 atoms): 127 to 330 s each on 16 vCPUs (AMD EPYC, Intel Xeon 6975P-C).", "r²SCAN+rVV10 spin–orbit single point in our DFT code (108 atoms): 15 s on one H200.", "r²SCAN+rVV10 spin–orbit single point with a search for a lower electronic state in our DFT code, 3 runs (108 atoms): 20 to 41 s each on one H200.", "r²SCAN+rVV10 spin–orbit single point with a search for a lower electronic state in our DFT code (108 atoms): 60 s on one H100."]}